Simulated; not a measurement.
{"formula": "Ca5Ge2P6", "space_group": "Pbam", "property": "lattice thermal conductivity", "of": {"temperature_K": 300}, "method": {"name": "the phonons' Boltzmann equation with three-phonon, four-phonon and isotope scattering, and wave-like tunnelling between branches, on forces from r²SCAN", "program": "The DFT code, phono3py 4.13 and FourPhonon 1.3, with our own scripts for the force constants", "known_error": "In our test of r²SCAN near 300 K on 44 crystals that are bonded in three dimensions, it lay typically 13% above single crystals' measured values and 50% above polycrystals', and one in ten was off by a factor of 2."}, "notes": ["The crystal is taken as perfectly ordered, and any mixing of its elements on one kind of site, as in a solid solution, would usually lower the conductivity, and greatly if their masses differ widely.", "The conductivity is a mean over directions, for the perfect lattice as it is at 0 K, whether or not that survives to this temperature.", "The force constants were fitted to the forces in 54 randomly displaced supercells, without the long-range forces of Born charges, for which the crystal's gap in r²SCAN is too narrow.", "The strongest bonds set the cubic forces' share, which says little of a loosely held atom.", "The carriers' medians are weighted by the heat that each mode carries, and that of the free path needn't be the product of the other two. These medians follow whichever modes still carry the heat, so more scattering can raise them.", "The carriers' speed along a direction is only its part that way, and the figures that name no direction are of the mean.", "Branches are counted from the lowest at each wavevector.", "The phonons' mesh has 195 wavevectors, and a listed mode's share of the heat is that of all its equivalent wavevectors together. The modes nearest Γ also stand for the longer waves that the mesh misses, so their shares, and those of the lowest frequencies, depend on the mesh.", "Tunnelling between branches is in the conductivity, and is left out of the shares of the heat and of the medians.", "An element's sites are numbered in the order in which the structure lists them.", "Wavevectors q are in the reciprocal axes of the conventional cell."], "caution": "The crystal's structure or ground state is in some doubt; see the notes after the results.", "structure": {"cell": {"a": 10.996, "b": 13.564, "c": 3.9}, "sites": [["Ca", "2a", 0, 0, 0], ["Ca", "4g", 0.071, 0.2481, 0], ["Ca", "4g", 0.161, 0.5073, 0], ["Ge", "4h", 0.1784, 0.7175, 0.5], ["P", "4g", 0.1821, 0.8263, 0], ["P", "4h", 0.0123, 0.6134, 0.5], ["P", "4h", 0.1587, 0.101, 0.5]], "relaxed_in": "r²SCAN", "starting_structure": "a calculated one from the Alexandria database"}, "values": {"conductivity_W_per_m_K": 3.4, "conductivity_by_axis_W_per_m_K": {"a": 2.9, "b": 1.9, "c": 5.4}, "isotopically_pure_conductivity_W_per_m_K": 3.4, "conductivity_in_100_nm_grains_W_per_m_K": 2.6, "conductivity_by_axis_within_one_100_nm_grain_W_per_m_K": {"a": 2.2, "b": 1.4, "c": 4.2}, "frequency_below_which_heat_is_carried_in_100_nm_grains_cm-1": {"50%": 81, "90%": 174}, "percent_of_heat_by_the_lowest_three_branches_in_100_nm_grains": 41, "lattice_thermal_diffusivity_mm2_per_s": 2.0, "isochoric_heat_capacity_MJ_per_m3_K": 1.7, "heat_carriers": {"median_free_path_nm": 20, "median_speed_km_per_s": 2.9, "median_lifetime_ps": 6.8, "percent_of_heat_capacity_that_carries_half_the_heat": 1.4}, "heat_carriers_along_the_best_direction": {"median_speed_km_per_s": 2.1, "median_lifetime_ps": 5.1, "percent_of_heat_capacity_that_carries_half_the_heat": 1.8}, "heat_carriers_along_the_worst_direction": {"median_speed_km_per_s": 2.2, "median_lifetime_ps": 9.3, "percent_of_heat_capacity_that_carries_half_the_heat": 0.4}, "frequency_below_which_heat_is_carried_cm-1": {"50%": 67, "90%": 159}, "percent_of_heat_by_frequency_cm-1": {"0 to 40": 20, "40 to 60": 25, "60 to 80": 15, "80 to 100": 13, "100 to 120": 8, "120 to 140": 5, "140 to 160": 5, "160 to 180": 3, "180 to 200": 2, "over 200": 5}, "percent_of_heat_by_branch": {"1": 15, "2": 22, "3": 14, "4": 6, "5": 6, "6": 3, "7 to 78": 34}, "modes_that_carry_the_most_heat": [{"branch": 3, "at": "q = (0, 0, 1/13)", "equivalent_wavevectors": 2, "frequency_cm-1": 42, "speed_km_per_s": 6.1, "lifetime_ps": 31, "percent_of_heat": 4.6}, {"branch": 2, "at": "q = (0, 1/3, 1/13)", "equivalent_wavevectors": 4, "frequency_cm-1": 39, "speed_km_per_s": 3.6, "lifetime_ps": 30, "percent_of_heat": 3.2}, {"branch": 2, "at": "q = (1/5, 0, 1/13)", "equivalent_wavevectors": 4, "frequency_cm-1": 35, "speed_km_per_s": 3.8, "lifetime_ps": 30, "percent_of_heat": 3.0}, {"branch": 3, "at": "q = (1/5, 0, 0)", "equivalent_wavevectors": 2, "frequency_cm-1": 37, "speed_km_per_s": 5.9, "lifetime_ps": 23, "percent_of_heat": 2.8}, {"branch": 2, "at": "q = (1/5, 1/3, 1/13)", "equivalent_wavevectors": 8, "frequency_cm-1": 43, "speed_km_per_s": 3.4, "lifetime_ps": 17, "percent_of_heat": 2.7}, {"branch": 3, "at": "q = (1/5, 0, 1/13)", "equivalent_wavevectors": 4, "frequency_cm-1": 51, "speed_km_per_s": 5.5, "lifetime_ps": 12, "percent_of_heat": 2.3}, {"branch": 1, "at": "q = (1/5, 1/3, 1/13)", "equivalent_wavevectors": 8, "frequency_cm-1": 42, "speed_km_per_s": 3.4, "lifetime_ps": 13, "percent_of_heat": 2.1}, {"branch": 2, "at": "q = (1/5, 1/3, 0)", "equivalent_wavevectors": 4, "frequency_cm-1": 39, "speed_km_per_s": 3.6, "lifetime_ps": 19, "percent_of_heat": 2.1}], "heat_capacity_weighted_anharmonic_linewidth_percent_of_frequency": 1.5, "cubic_forces_at_classical_thermal_displacements_percent_of_harmonic": 19, "four_phonon_percent_of_heat_carrying_phonons_scattering": 5, "tunnelling_percent_of_conductivity": 8}, "ground_state": {"method": "r²SCAN", "program": "dft", "energy_above_hull_meV_per_atom": 49, "magnetic_order": "none"}, "notes_on_the_results": {"notes": ["The conductivity would be 5% higher without four-phonon scattering, and 2% lower in the relaxation-time approximation.", "Our own correction for the longest sound waves, which phono3py's mesh samples poorly, gives 11% of the conductivity.", "The grains' walls are taken to scatter every phonon. The conductivity in grains includes 0.27 W/(m K) of tunnelling, which was calculated again with the walls' scattering added to the modes' widths. The values by axis within one grain include tunnelling.", "Tunnelling isn't calculated again for the mean values without four-phonon scattering and with one isotope of each element, but is held at 0.26 W/(m K).", "By the fitted force constants, the lowest optical mode at Γ is 49 cm⁻¹, moving the atoms mostly along c, with 41% of its kinetic energy on Ge, 31% on P (15% on P1) and 28% on Ca (17% on Ca2 and 10% on Ca3); and the lowest mode of the waves that double the cell, at q = (0, 1/2, 0), is 31 cm⁻¹, moving the atoms mostly along c, with 35% of its kinetic energy on Ca (16% on Ca2 and 14% on Ca3), 33% on P (13% on P1 and 11% on P2) and 32% on Ge. Under 40 cm⁻¹ the fit can be off by tens of cm⁻¹, and can hide a weak instability. A mode can be low because its atoms are heavy, so these shares needn't show which atom is held most loosely.", "A separate calculation of its harmonic spectrum, by frozen waves, found no imaginary mode at its own wavevectors.", "The remaining notes are on the crystal's structure and ground state.", "In r²SCAN, a gap as narrow as this crystal's is often half the real one, or less."]}, "run_times": {"this_property": ["Drawing of randomly displaced supercells: 1 s on 4 vCPUs (AMD EPYC).", "r²SCAN single point, 58 runs: from 27 s (78 atoms, 14 k-points) to 7.2 min (130 atoms, 24 k-points) on 16 vCPUs, summing to 2.0 h.", "phono3py and FourPhonon, phonon Boltzmann transport with three-phonon scattering and randomly sampled four-phonon processes, after a fit of force constants to given forces (26 atoms, 195 three-phonon q-points): 7.0 min on 16 vCPUs (AMD EPYC).", "Together these used 34 vCPU-hours."]}}